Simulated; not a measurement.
{"formula": "LiTl3Mn2Cl9", "space_group": "P-3m1", "property": "relaxed structure and formation energy", "method": {"name": "r²SCAN+U (U = 1.7 eV on Mn)", "program": "our DFT code", "known_error": "On oxides and halides with a U in our tests, it missed measured formation enthalpies by 0.03 eV per atom and volumes by 1% on average. Its competing phases and elements may have used any of our builds. Put on one zero, their energies agreed within 0.13 meV per atom in nine of ten, but about one magnetic run in fifty ended in another state."}, "notes": ["A learned potential took the relaxation's first steps, and DFT finished it. No distortion of lower symmetry was looked for, except any that an order of spins or orbitals brings, so the crystal may be unstable against one.", "The values with spin–orbit coupling rest on a further run, with no atom moved and the spins started along c. All the others leave it out. In our tests on six compounds, our DFT code and VASP differed by 0.01 eV per atom on average in the coupling's effect on the formation energy.", "The hull is built from a list of measured and predicted phases of these elements, in the same method. Most of those were relaxed by a learned potential and then loosely by DFT, which in a few left the potential's cell as it was.", "The energies of the metals with a U, and of O₂, F₂ and Cl₂, each have a shift that is fitted to measured formation enthalpies.", "The states at the Fermi level are averaged over about 0.1 eV.", "A label such as Tl1 counts that element's sites, in the structure's order.", "The formation energy is relative to bcc Li, hcp Tl, Mn's fitted energy and Cl₂'s fitted energy.", "Our list of phases has no other structure of this formula, so none was compared.", "r²SCAN+U can choose the wrong magnetic order, or give one to a crystal that really has none."], "caution": "Some of these results are doubtful; see the notes after them.", "structure": {"cell": {"a": 7.001, "c": 8.614}, "sites": [["Li", "1a", 0, 0, 0], ["Tl", "1b", 0, 0, 0.5], ["Tl", "2d", "1/3", "2/3", 0.1468], ["Mn", "2d", "1/3", "2/3", 0.6714], ["Cl", "3f", 0.5, 0, 0.5], ["Cl", "6i", 0.1685, 0.8315, 0.8272]], "relaxed_in": "r²SCAN+U (U = 1.7 eV on Mn)", "before_relaxation": {"source": "a calculated one from the Alexandria database", "space_group": "P-3m1", "cell": {"a": 7.038, "c": 8.658}, "sites": [["Li", "1a", 0, 0, 0], ["Tl", "1b", 0, 0, 0.5], ["Tl", "2d", "1/3", "2/3", 0.1501], ["Mn", "2d", "1/3", "2/3", 0.6711], ["Cl", "3f", 0.5, 0, 0.5], ["Cl", "6i", 0.17, 0.83, 0.825]]}}, "values": {"formation_energy_eV_per_atom": -1.428, "energy_above_hull_meV_per_atom": 35, "band_gap_eV": 0.0, "states_at_fermi_level_per_eV_per_atom": 0.14, "unenhanced_sommerfeld_coefficient_mJ_per_K2_per_mol_of_atoms": 0.32, "density_g_per_cm3": 4.76, "volume_Å3_per_atom": 24.38, "magnetic_order": "ferromagnetic", "kind_of_order_is_decided_in_this_method": true, "net_moment_μB_per_formula_unit": 9.0, "formation_energy_with_spin_orbit_eV_per_atom": -1.389, "band_gap_with_spin_orbit_eV": 0.0, "states_at_fermi_level_with_spin_orbit_per_eV_per_atom": 0.14, "dimensions_of_bonding": 3, "is_polar": false, "nearest_neighbours_Å": {"Mn–Cl": 2.41, "Li–Cl": 2.53, "Tl–Cl": 3.4}, "neighbours": {"Li": "6 Cl at 2.53 Å [LiCl₆ octahedron]", "Tl1": "12 Cl (6 at 3.48 and 6 at 3.50 Å) [TlCl₁₂ cuboctahedron]", "Tl2": "12 Cl (3 at 3.40, 6 at 3.51 and 3 at 3.65 Å) [TlCl₁₂ cuboctahedron]", "Mn": "6 Cl (3 at 2.41 and 3 at 2.50 Å) [MnCl₆ octahedron]", "Cl1": "2 Mn at 2.50 Å (180° apart) and 4 Tl (2 at 3.50 and 2 at 3.65 Å)", "Cl2": "1 Mn at 2.41 Å, 1 Li at 2.53 Å and 4 Tl (1 at 3.40, 1 at 3.48 and 2 at 3.51 Å)"}, "lowest_mixture_of_other_formulas": [{"formula": "TlMnCl3", "space_group": "Pnma", "share_of_atoms": 0.5, "formation_energy_eV_per_atom": -1.484, "structure_is_from": "the Materials Project"}, {"formula": "Li2MnCl4", "space_group": "Imma", "share_of_atoms": 0.233, "formation_energy_eV_per_atom": -1.883, "structure_is_from": "the Materials Project"}, {"formula": "Tl2Cl3", "space_group": "Pnma", "share_of_atoms": 0.167, "formation_energy_eV_per_atom": -1.093, "structure_is_from": "the Materials Project"}, {"formula": "TlCl2", "space_group": "I4_1/a", "share_of_atoms": 0.1, "formation_energy_eV_per_atom": -0.991, "structure_is_from": "the Materials Project"}], "energy_above_that_mixture_meV_per_atom": 35}, "notes_on_the_results": {"notes": ["Through its 6 Cl, Li shares faces with 8 Tl, and corners with 6 Mn. Through its 12 Cl, Tl1 shares faces with 2 Li, 6 Tl and 6 Mn, and corners with 12 Tl. Through its 12 Cl, Tl2 shares faces with 3 Li, 6 Tl and 5 Mn, and corners with 12 Tl. Through its 6 Cl, Mn shares faces with 8 Tl, and corners with 3 Li and 3 Mn (Mn–Cl–Mn 180°).", "Occupations of the d shells' natural orbitals, out of 1 for each spin, with U = 1.7 eV on Mn: Mn, majority 1.00 × 3, 0.91 × 2 and minority 0.13 × 2, 0.04 × 3.", "The electrons with a U may settle in several states, and this is the lowest that a search found in this cell.", "Its Fermi level lies about 0.3 eV below a gap of about 3.1 eV, with 1 hole between them for every 15 atoms.", "The crystal comes out as a metal with its U, which suits insulators: a U favours moments, and an order of charges or orbitals that would open a gap can be missed."]}, "run_times": {"relaxation_and_ground_state": ["The learned potential PET-OMat, first guess at the structure, which DFT may not use (15 atoms): 9 s on 4 vCPUs (AMD EPYC).", "Our DFT code, r²SCAN+U single point, 6 runs (15 atoms, spin-polarised): from 7 s (36 k-points) to 37 s (100 k-points, light settings) on 4 vCPUs, summing to 2.0 min.", "Our DFT code, r²SCAN+U single point, 9 runs (spin-polarised, light settings): from 8 s (15 atoms, 144 k-points) to 77 s (60 atoms, 48 k-points) on 16 vCPUs (Intel Xeon), summing to 4.8 min.", "Our DFT code, r²SCAN+U search for the lowest filling of the orbitals, 2 runs (15 atoms, 9 k-points, spin-polarised, light settings): 17 to 19 s each on 4 vCPUs (Intel Xeon).", "Our DFT code, r²SCAN+U relaxation, 3 runs (spin-polarised): from 24 s (15 atoms, 135 k-points, 7 steps) to 49 s (15 atoms, 288 k-points, 2 steps) on 16 vCPUs, summing to 1.8 min.", "Our DFT code, r²SCAN+U single point with band energies, 2 runs (15 atoms, 288 k-points, spin-polarised): 24 s (bands at 23 k-points) and 28 s (bands at 104 k-points) on 16 vCPUs (Intel Xeon).", "Our DFT code, r²SCAN+U single point with density of states (15 atoms, 4×4×4 k-mesh, 8×8×8 k-mesh for the density of states, spin-polarised): 24 s on 16 vCPUs (Intel Xeon).", "Our DFT code, r²SCAN+U+SOC single point with density of states (15 atoms, 4×4×4 k-mesh, 8×8×8 k-mesh for the density of states): 57 s on 16 vCPUs (Intel Xeon).", "Together these used 2.5 vCPU-hours."]}}